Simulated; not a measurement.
{"formula": "Y5Cu4Au", "space_group": "P4/mmm", "property": "Mössbauer parameters", "of": {"nucleus": "197Au"}, "method": {"name": "r²SCAN", "program": "dft", "known_error": "Those of linear gold(I) were 11 to 38% too small, and those of square-planar gold(III) up to 1.9 mm/s off, most of all where the measured one is near zero."}, "notes": ["Spin–orbit coupling is left out, which can move the gradients at and beside Au. In our tests it moved some heavy elements' by next to nothing, and Bi's in Bi₂Se₃ by over half.", "The line was fitted to shifts from −1.47 to +2.45 mm/s, so one outside that range may be further off."], "structure": {"cell": {"a": 3.493, "c": 17.43}, "sites": [["Y", "1a", 0, 0, 0], ["Y", "2g", 0, 0, 0.1975], ["Y", "2g", 0, 0, 0.3947], ["Cu", "2h", 0.5, 0.5, 0.0982], ["Cu", "2h", 0.5, 0.5, 0.2953], ["Au", "1d", 0.5, 0.5, 0.5]], "relaxed_in": "r²SCAN", "starting_structure": "a calculated one from the Alexandria database"}, "values": {"sites": {"Au": {"isomer_shift_mm_per_s": null, "quadrupole_splitting_mm_per_s": -0.82, "Vzz_1e21_V_per_m2": -7.76, "asymmetry": 0, "Vzz_axis": "along c"}}}, "ground_state": {"method": "r²SCAN", "program": "dft", "energy_above_hull_meV_per_atom": 27, "magnetic_order": "none"}, "notes_on_the_results": {"notes": ["The parameters are for atoms at rest. Velocities are for the γ ray of 77.3 keV. The splitting has the sign of eQVzz, for the ground level's tabulated quadrupole moment Q of +547 mb (Stone, IAEA, INDC(NDS)-0833, 2021).", "At Au the isomer shift comes out as +6.24 mm/s.", "By Löwdin's projections in the DFT code, Au's d orbitals hold 9.59 electrons, and dxy + dx²−y² − (dxz + dyz)/2 − dz² is +0.02, with z along the axis of Vzz. These counts move charge from anions to cations, so they compare only between sites with like neighbours, and to about 0.03 electron. A positive imbalance makes Vzz more positive, but uneven p orbitals, which aren't counted, often outweigh it.", "The isomer shift is against a source in Pt, from the density at the nucleus by a straight line that is fitted to the measured shifts of 12 sites. It misses those by nearly a fifth of their range, so the shift isn't given as a value."]}, "run_times": {"this_property": ["r²SCAN single point with electric field gradients (10 atoms, 1,944 k-points): 1.9 min on 4 vCPUs (Intel Xeon).", "r²SCAN single point with electric field gradients on a coarser k-mesh as a check (10 atoms, 900 k-points): 31 s on 4 vCPUs (Intel Xeon).", "r²SCAN single point (10 atoms, 392 k-points): 40 s on 4 vCPUs (AMD EPYC).", "Together these used 12 vCPU-minutes."]}}